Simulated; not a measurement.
{"formula": "KBi2CuS4", "space_group": "Cmc2_1", "property": "electronic permittivity and Born charges", "method": {"name": "HSE06 perturbation theory, with the ions held, on the structure from r²SCAN", "program": "dft", "known_error": "In our tests of HSE06 on 19 crystals without moments, the electronic permittivity was typically 2% from the measured one, and at worst 35% too low."}, "notes": ["The structure's stability wasn't tested in HSE06.", "The remaining notes are on the crystal's structure and ground state.", "The ground state's two gaps alone don't show whether spin–orbit coupling has inverted the bands.", "r²SCAN puts Cu's and Ag's filled d levels too high, so such a compound's gap is typically 0.6 to 1.1 eV too narrow, and can close.", "With spin–orbit coupling a gap in r²SCAN is usually too narrow, unless the bands are inverted, so it needn't be nearer the real one than the gap without."], "caution": "Some of these results are doubtful; see the notes after them.", "values": {"electronic_permittivity": null, "refractive_index": null, "principal_refractive_indices": null, "birefringence": null, "reflectance_below_the_gap": null, "electronic_polarisability_Å3_per_formula_unit": null, "electronic_permittivity_tensor": null, "born_charges_e": null}, "structure": {"cell": {"a": 4.022, "b": 13.821, "c": 14.33}, "sites": [["K", "4a", 0, 0.1112, 0], ["Bi", "4a", 0, 0.3493, 0.2098], ["Bi", "4a", 0, 0.3817, 0.827], ["Cu", "4a", 0, 0.1486, 0.5262], ["S", "4a", 0, 0.0158, 0.78], ["S", "4a", 0, 0.2546, 0.373], ["S", "4a", 0, 0.2671, 0.6431], ["S", "4a", 0, 0.4289, 0.0065]], "relaxed_in": "r²SCAN", "starting_structure": "a measured one from the Crystallography Open Database"}, "ground_state": {"method": "r²SCAN", "program": "dft", "energy_above_hull_meV_per_atom": 1, "magnetic_order": "none"}, "notes_on_the_results": {"notes": ["Those differ slightly, which adds to the error of any difference between the runs, and can by itself fail a check.", "The numbers that follow are only as calculated, and are too unsure to count as results. The response to a field didn't converge with the k-points of our usual mesh, and no finer one was run.", "Electronic permittivity ε∞, with the ions held: 9.77 along a, 7.81 along b and 8.45 along c, with a mean of 8.68. Well below the gap and above the vibrations, the mean gives a refractive index of 2.946, and the birefringence is 0.332.", "Born charges in e, as means over directions, with their range over an element's sites: K +1.38, Bi +5.37 to +5.45, Cu +0.80, S −3.94 to −2.60.", "Where the gap without exact exchange is narrow or closed, as it is here, HSE06's electronic permittivity can be far off.", "Spin–orbit coupling more than halves the gap in r²SCAN, so these values, which leave it out, may be far off."]}, "run_times": {"this_property": ["HSE06 single point (16 atoms, 24 k-points): 38 s on 16 vCPUs (AMD EPYC).", "HSE06 DFPT permittivity and Born charges with their ground state (16 atoms, 24 k-points): 22 min on 32 vCPUs (AMD EPYC).", "r²SCAN DFPT permittivity and Born charges with their ground state (16 atoms, 24 k-points): 2.4 min on 16 vCPUs (AMD EPYC).", "r²SCAN DFPT permittivity and Born charges with their ground state (16 atoms, 80 k-points, 363-point k-mesh for the density and further k-points of its own for the field's response): 3.3 min on 16 vCPUs (Intel Xeon).", "Together these used 13 vCPU-hours."]}}